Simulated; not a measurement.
{"formula": "SrO", "space_group": "Pm-3m", "property": "band gap under pressure", "method": {"name": "r²SCAN, from cells of slightly less and more volume with the shape and atoms relaxed, at 0 K", "program": "dft", "known_error": "In our tests of r²SCAN on nine mostly stiff crystals without moments, the gap's dE/d ln V was on average 1.0 eV from the measured one and its dE/dP 7 meV per GPa, though a soft crystal's error per GPa can be many times that."}, "notes": ["The remaining notes are on the crystal's structure and ground state.", "The gap in r²SCAN is typically 20 to 30% too narrow, by our tests."], "caution": "Some of these results are doubtful; see the notes after them.", "values": {"gap_slope_with_pressure_meV_per_GPa": 1.5, "gap_slope_with_log_volume_eV": -0.16, "least_direct_gap_slope_with_log_volume_eV": 0.5, "hydrostatic_bulk_modulus_GPa": 102}, "measured": ["Measured on SrO (Fm-3m): bulk modulus 89.28 GPa (298 K, isothermal).", "Measured on SrO (Fm-3m): bulk modulus 91.2 GPa.", "Measured on SrO (rock salt, Fm-3m): bulk modulus 89.26 GPa (single crystal, 298 K, isothermal, ultrasonic pulse)."], "structure": {"cell": {"a": 3.103}, "sites": [["Sr", "1a", 0, 0, 0], ["O", "1b", 0.5, 0.5, 0.5]], "relaxed_in": "r²SCAN", "starting_structure": "a calculated one from the Open Quantum Materials Database"}, "ground_state": {"method": "r²SCAN", "program": "dft", "energy_above_hull_meV_per_atom": 381, "band_gap_eV": 3.31, "magnetic_order": "none"}, "notes_on_the_results": {"notes": ["With 2% less and more volume (steps of 0.02 in ln V), and the shape and atoms relaxed, the pressure changes by +2.12 and −1.94 GPa, which is a bulk modulus of 102 GPa.", "The r²SCAN gap changes by +3 meV when squeezed and by −4 meV when stretched, so dE/d ln V is −0.16 eV and dE/dP is 1.5 meV per GPa.", "The least direct gap changes by −11 meV when squeezed and by +9 meV when stretched, so its dE/d ln V is 0.50 eV and its dE/dP is −5.0 meV per GPa.", "A slope of under 1 eV in the volume is within the method's error, so even its sign is unsure.", "The remaining notes are on the crystal's structure and ground state.", "The crystal lies 381 meV per atom above another structure of this formula, a measured one (COD 7200689) in space group Fm-3m."]}, "run_times": {"this_property": ["r²SCAN relaxation in a fixed cell, 3 runs (2 atoms, 1,372 k-points, 1 step): 4 to 5 s each on 4 vCPUs (AMD EPYC), summing to 14 s.", "r²SCAN single point with band energies, 3 runs (2 atoms): from 4 s (500 k-points, bands at 48 k-points) to 4 s (250 k-points, bands at 51 k-points) on 4 vCPUs (AMD EPYC), summing to 12 s.", "Together these used 1.7 vCPU-minutes."]}}